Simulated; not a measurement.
{"property": "adsorption energy", "adsorbate": "HI", "adsorbate_name": "hydrogen iodide", "adsorbate_formula": "HI", "surface": "bare NiAl(110)", "series": ["Adsorption of the hydrogen halides on bare NiAl(110), changing the halogen", "Adsorption of HI on bare silicides and aluminides, changing the compound"], "definition": "The energy of the slab with one adsorbate, less those of the relaxed clean slab and the free adsorbate, so that a negative one means binding. It has no zero-point, thermal or spin–orbit term.", "method": "Plane-wave PAW DFT, with a dipole correction and Gaussian smearing of 0.2 eV, extrapolated to none. r²SCAN+rVV10 relaxed the slabs at a cutoff of 570 eV with a shifted 2×2 mesh, and their energies are single points with a Γ-centred 3×3 mesh. rev-vdW-DF2, vdW-DF2 and RPBE each relaxed the lowest structure and its references again, with no search of its own (so a looser form may be lower in it) and with the slab scaled to its own lattice, at 510 eV (570 for vdW-DF2). The free adsorbate is in a box, at Γ with 0.01 eV of smearing. The DFT code's cutoffs are the middle of a smooth edge, and its single points have its search for lower electronic states. The slab's runs have no spin.", "slab": "The slab was cut from the bulk crystal, with 4 atomic layers. The lowest 2 are held at the bulk's places. Its cell has 32 Ni and 32 Al, and one adsorbate on one side, which is 1.08 per nm².", "search": "The learned potential PET-MAD with D3 and another learned potential proposed poses from 208 starts and 24 further moves. DFT took a few steps in 12 trials, and went on to relax 5. The search was for the whole molecule, and didn't look for its reactions, whose products may lie much lower. Starts were put in contact, so a barrier may lie between the gas and a structure here.", "known_errors": "Against 16 measured energies of NH₃ and small organic molecules on Cu, Ag, Au and Pt, r²SCAN+rVV10 failed our check. It missed them by 0.22 eV on average (31% of their mean), always binding too strongly, and changes between like cases by 0.22 eV (42%). The other methods' errors in the energies were 11% in rev-vdW-DF2, 34% in vdW-DF2 and 55% in RPBE (4 cases). Against the RPA on its own structures, on Cu, Ru, Mo and TiN, r²SCAN+rVV10 bound molecules more strongly by 0.42 eV on average (44%, in 38 cases), and atoms and radicals by 0.45 eV (12%, in 17). rev-vdW-DF2 did so by 21% and 13%. In 70 random cases, two searches that were at least as thorough as this one differed by over 0.05 eV in five (by up to 1.2 eV, or about 50%), and in a sixth only one of them found a minimum with the molecule whole. So a lower structure is missed in a few per cent or more. In 25 cases, 1.3 to 2 times the area moved the energy by 0.02 eV on average (1%), and 0.19 at most. On ten metallic faces two more held layers moved CO's and O's energies by 0.06 eV on average (2%), and by 0.13 at most.", "adsorption_energy_eV": {"r²SCAN+rVV10": -0.37, "rev-vdW-DF2": -0.36, "vdW-DF2": -0.26, "RPBE": -0.03}, "agreement": "The 4 functionals agree on the sign. They span 0.34 eV, or 92% of r²SCAN+rVV10's value.", "lower_product_from_another_start": {"about": "So in r²SCAN+rVV10 the whole adsorbate is at best metastable. The barrier to this wasn't calculated and may be high, and other products may lie lower.", "binding": "It is split into I (bonded to the surface's Al and Ni) and H (bonded to the surface's Ni). Within the adsorbate 1 I–H bond opened.", "energy_from_the_same_zero_eV": {"r²SCAN+rVV10": -2.17, "rev-vdW-DF2": -1.88, "vdW-DF2": -1.19, "RPBE": -1.34}}, "in_r²SCAN+rVV10": {"geometry": {"about": "A bond here is a distance within 0.4 Å of the sum of two covalent radii, or 0.3 Å with H.", "binding": "Its H is bonded to 1 Ni of the surface.", "bonds_to_the_surface": {"adsorbate H to surface Ni": {"ang": [1.82], "bond_index_ICOBI": [0.15]}}, "height_of_its_lowest_I_over_the_outermost_Al_and_Ni_ang": 3.51, "its_most_changed_bonds_free_and_adsorbed_ang": {"I–H": [[1.612, 1.746]]}, "largest_move_in_the_slab_but_for_H_ang": {"Ni": 0.05}, "shortest_distance_to_its_periodic_images_ang": 9.9}, "parts_of_the_energy_eV": {"straining_the_slab": 0.01, "straining_the_adsorbate": 0.15, "joining_the_two_in_those_shapes": -0.53}, "rVV10's_term_within_the_whole_eV": -0.16, "bader_charges_e": {"net_on_the_adsorbate's_atoms": -0.18, "at_its_closest_bonds_before_and_after": {"adsorbate H": [-0.06, -0.06], "surface Ni": [-1.81, -1.7]}}, "dipole_of_the_free_adsorbate_debye": 0.48, "work_function_clean_and_covered_eV": [4.87, 5.25], "d_band_centre_of_the_clean_site_from_the_fermi_level_eV": {"Ni": -1.65}, "vibrations": {"about": "Harmonic and unscaled. The slab is fixed. Modes against the surface are rough, and those under 100 cm⁻¹ aren't listed.", "free_per_cm": [2319], "adsorbed_per_cm": [1234, 175, 121], "change_of_zero_point_energy_on_adsorption_eV": -0.04}, "other_relaxed_structures": [{"binding": "No atom of it is within bonding distance of the surface, and it has no ordinary hydrogen bond.", "energy_from_the_same_zero_eV": -0.31}, {"binding": "Its I is bonded to 1 Ni of the surface.", "closest_bonds": ["adsorbate I to surface Ni, 2.84 Å"], "energy_from_the_same_zero_eV": -0.24}], "structure": {"about": "In Å, from the slab's nearest atom, with z along the outward normal.", "cell_ang": [[11.43, 0.0, 0.0], [-5.715, 8.082, 0.0], [0.0, 0.0, 23.0]], "adsorbate": ["I -0.03 0.02 3.56", "H 0.02 -0.02 1.82"], "nearest_atoms_of_the_slab": ["Ni 0.00 0.00 0.00", "Al 1.43 -2.03 0.14", "Al -1.44 -2.03 0.14", "Al 1.43 2.03 0.14", "Al -1.44 2.03 0.14", "Ni 2.86 0.00 -0.05", "Ni -2.87 0.00 -0.05", "Al 1.43 0.00 -1.95", "Al -1.43 0.00 -1.94", "Ni 0.00 -2.02 -1.98"]}}, "as_the_other_functionals_relaxed_it": {"rev-vdW-DF2": {"lattice_longer_by_percent": 0.8, "bond_from_its_H_to_Ni_ang": 1.83}, "vdW-DF2": {"lattice_longer_by_percent": 2.8, "binding": "Its H is near enough to the surface's Ni for a long or partial bond.", "distance_from_its_H_to_Ni_ang": 2.19}, "RPBE": {"lattice_longer_by_percent": 2.1, "binding": "No atom of it is within bonding distance of the surface, and it has no ordinary hydrogen bond.", "distance_from_its_H_to_Ni_ang": 3.09}}, "orbital_levels_from_the_vacuum_eV": {"about": "An empty level within 1.2 eV of the vacuum is left out.", "r²SCAN+rVV10": {"free_adsorbate": {"highest_filled": -7.08, "lowest_empty": -1.46}}}, "runs_below": "They are those on the slab with its adsorbate, and any that ran out of memory. The references' had like inputs, and are left out with their warnings. The first steps were stopped after six on purpose, which the DFT code can call a failure.", "run_times": ["relaxations with a learned potential, and not DFT (66 atoms): 12 s on one shared H100.", "search for poses with the learned potential PET-MAD-S 1.6.0 and D3 (66 atoms): 301 s on 16 vCPUs (Intel Xeon).", "r²SCAN+rVV10 first steps from several poses in the DFT code, 4 runs (66 atoms): 159 to 733 s each on 8 vCPUs (AMD EPYC, Intel Xeon).", "r²SCAN+rVV10 relaxation, 2 runs (66 atoms): 35 to 74 s each on 8 vCPUs (AMD EPYC).", "r²SCAN+rVV10 forces at displaced structures, for vibrations, in the DFT code (66 atoms): 343 s on 8 vCPUs (AMD EPYC).", "r²SCAN+rVV10 single point, 4 runs (66 atoms): 185 to 1,148 s each on 8 vCPUs (AMD EPYC, Intel Xeon).", "rev-vdW-DF2 relaxation, 2 runs (66 atoms): 60 to 93 s each on 8 vCPUs (AMD EPYC, Intel Xeon).", "rev-vdW-DF2 single point, 2 runs (66 atoms): 64 to 98 s each on 8 vCPUs (Intel Xeon).", "vdW-DF2 relaxation, 2 runs (66 atoms): 112 to 149 s each on 8 vCPUs (AMD EPYC).", "vdW-DF2 single point, 2 runs (66 atoms): 57 to 187 s each on 8 vCPUs (AMD EPYC, Intel Xeon).", "RPBE relaxation, 2 runs (66 atoms): 30 to 91 s each on 8 vCPUs (AMD EPYC).", "RPBE single point, 2 runs (66 atoms): 37 to 55 s each on 8 vCPUs (AMD EPYC, Intel Xeon)."]}